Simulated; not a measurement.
{"fragment": "SiH3SiH", "formula": "Si2H4", "face": "NiSi₂(111)", "about": "Part of a network of reactions for the thermal atomic layer deposition of NiSi2 on itself. The slab was cut from the crystal at rev-vdW-DF2's lattice (a = 5.437 Å), and is 10.9 Å thick, with its lowest 50% of atoms held and Si outermost. In rev-vdW-DF2 it had the lowest surface energy of 18 endings of 9 low-index faces that aren't polar, each in its smallest cell, at chemical potentials midway between those of the film's equilibria with its two neighbouring solids. In rev-vdW-DF2's tests of this slab with Cl, CO and an adatom, a finer k-mesh than the energies' moved an energy of adsorption by up to 0.02 eV (2.5%), a wider cell (where the site was the same) by 0.009 eV (1.1%), and more held layers by 0.01 eV (1.2%), where the percentages are of those energies' mean size.", "method": "Plane-wave PAW DFT. rev-vdW-DF2 made the structures and vibrations, from starts that learned potentials proposed, and r²SCAN+rVV10, optB88-vdW and RPBE are single points on those structures. optB88-vdW is close kin to rev-vdW-DF2, so their agreement shows little, and RPBE has no dispersion, so it binds large fragments too weakly. A star marks what is adsorbed. Each fragment is alone in its cell on a clean face, where a film that grows is crowded and rough. Energies are electronic, with no zero-point energy unless they say so. The slab is Ni36Si72, with its lowest 54 atoms held, in a cell of 1.15 nm² by 27.5 Å, with a dipole correction. Its k-mesh is 2×2 shifted for structures and 3×3 shifted for energies, which are extrapolated from a Gaussian smearing of 0.2 eV. Each energy had a search for lower electronic states. rev-vdW-DF2's also tested for a magnet, and the other methods have spin only where it found one. Free molecules and solids were relaxed in rev-vdW-DF2 too, in cells and meshes of their own, and each method has one cutoff for them and the slab. Atoms count as bonded within 1.22 times the sum of their covalent radii plus 0.1 Å, and hollows of different stacking aren't told apart. Wavenumbers are with the slab held still, so by the reduced mass the stretch of a bond to one of its atoms is too low, by up to about half where that atom is much the lighter.", "search": "The learned potential PET-MAD relaxed 40 starts, which were made by docking it at random sites. It then tried 16 changes to the lowest. Another learned potential relaxed 96 more starts. DFT relaxed 4 of the proposed structures.", "known_errors": ["Against 9 binding energies of H, O and small molecules on Ru, Rh and Ir, derived from measurements, the mean absolute error was 0.33 eV (29% of the mean size) in rev-vdW-DF2, 0.49 (43%) in r²SCAN+rVV10, 0.33 (29%) in optB88-vdW and 0.29 (25%) in RPBE. In rev-vdW-DF2, all of them were too strong. RPBE's error is mostly that of NH₃ and two alkanes, which it binds too weakly or not at all. In rev-vdW-DF2, 7 differences between them of over 0.2 eV (0.61 on average) were 25% off, and 100% had the right sign. So rev-vdW-DF2 missed our pass mark (0.2 eV and 25%, with differences under 50% off and 85% right in sign). Trends between faces are barely tested. No measured case had a halogen, a precursor or a large ligand, or was on Mo or a compound.", "A random 75 early fragments were searched again, about three times as hard and from another seed. In rev-vdW-DF2 that found a state over 0.1 eV lower (3% of a mean formation energy) in 6 of them, by at most 0.8 eV. The larger ones among them had had about 50 to 65 starts on PET-MAD, where later ones have 112."], "first_starts_that_became_something_else_on_PET-MAD": {"SiH2SiH* + H*": 1, "SiH3Si* + H*": 1}, "formation_energy_eV": {"reaction": "2 SiH4(g) → SiH3SiH* + 2 H2(g)", "rev-vdW-DF2": -0.5, "r²SCAN+rVV10": -0.54, "optB88-vdW": -0.44, "RPBE": 0.05, "range": "0.59 eV, 154% of their mean size (0.10 eV without RPBE)", "signs": "differ, but only by RPBE's"}, "in_rev-vdW-DF2": {"bonded": "Si to 1 Ni and 2 Si", "bonds_to_the_slab_Å": {"Si1–Ni(s)": [2.38], "Si1–Si(s)": [2.46, 2.46]}, "own_bonds_Å": {"Si1–H2": 1.51, "Si1–Si3": 2.34, "Si3–H4": 1.49, "Si3–H5": 1.5, "Si3–H6": 1.49}, "bader_charge_e": 0.16, "bader_charges_e": {"Si1": 0.6, "H2": -0.59, "Si3": 2.08, "H4": -0.64, "H5": -0.64, "H6": -0.64}, "work_function_eV": {"clean": 4.74, "with_it": 4.63}, "d_band_centre_of_the_bonded_atoms_when_clean_eV": -2.67, "largest_move_of_a_slab_atom_Å": 0.09, "wavenumbers_cm-1": "45 64 124 139 163 228 442 477 479 530 628 834 897 905 2022 2137 2153 2159", "poses_and_their_eV_above_it_on_the_structures_mesh": [["Si to 1 Ni and 2 Si", 0.0], ["Si to 1 Ni and 2 Si", 0.02]], "structure_Å": "Si1 0.00 0.00 1.53; H2 -1.24 0.72 2.00; Si3 1.36 -0.81 3.26; H4 1.49 -2.29 3.16; H5 0.72 -0.46 4.56; H6 2.71 -0.18 3.19; Ni(s) 0.60 -0.34 -0.75; Si(s) -1.33 -1.48 0.09; Si(s) 0.62 1.90 0.09"}, "run_times": ["a search for a fragment's poses with the learned potential PET-MAD (114 atoms): 357 s on 16 vCPUs (AMD EPYC).", "relaxations with a learned potential, and not DFT (114 atoms): 8 s on one shared H100.", "rev-vdW-DF2 relaxation of a slab, 5 runs (108 to 114 atoms): 33 to 182 s each on 16 vCPUs (AMD EPYC).", "rev-vdW-DF2 single point on a slab, with a search for lower electronic states, 3 runs (108 to 114 atoms): 26 to 568 s each on 16 vCPUs (AMD EPYC).", "r²SCAN+rVV10 single point on a slab, with a search for lower electronic states, 2 runs (108 to 114 atoms): 128 to 254 s each on 16 vCPUs (AMD EPYC).", "optB88-vdW single point on a slab, with a search for lower electronic states, 2 runs (108 to 114 atoms): 47 to 70 s each on 16 vCPUs (AMD EPYC).", "RPBE single point on a slab, with a search for lower electronic states, 2 runs (108 to 114 atoms): 45 to 75 s each on 16 vCPUs (AMD EPYC, Intel Xeon).", "rev-vdW-DF2 force constants of an adsorbate by finite differences in the DFT code (114 atoms): 622 s on 16 vCPUs (Intel Xeon)."]}